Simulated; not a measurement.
{"material": "amorphous Ge₀.₉Zr₀.₁O₂ on monolayer MoS₂", "family": "amorphous insulators on monolayer channels", "design": {"channel": "MoS2", "host": "Ge", "guest": "Zr", "share": 0.1, "nitrogen": 0}, "what": "one periodic stack of amorphous Ge₀.₉Zr₀.₁O₂ and monolayer MoS₂, with two interfaces", "formula": "Mo12Zr4Ge37H8O86S24", "method": "A stack is periodic, with one perfect trigonal prismatic sheet of 12 formula units between the two faces of a film of the insulator. The film was melted and quenched alone by the learned potential PET-MAD, with every mass set to 25 u, and four hydrogens on each face, which extra anions balance (two H₂O in an oxide). Restraints kept it within 21 Å, the anions apart, and each hydrogen on an anion near its face. That potential, with D3's dispersion, laid the sheet on the film and set the stack's height. Then r²SCAN+rVV10 relaxed its atoms for up to about eight steps at Γ, and r²SCAN at one other k-point lined up the sheet and the film's middle by the potentials at their atoms. The insulator's edges are medians over 6 cells of the glass alone, which PET-MAD quenched and r²SCAN relaxed. They are from PBE0 with 1/ε∞ of exact exchange, in one snapshot of PET-MAD's zero-point and 300 K vibrations. The sheet is cut from the 2H crystal, as r²SCAN+rVV10 relaxes that. Its edges are the free sheet's in HSE06, each moved as spin–orbit coupling moves r²SCAN's. The code is our DFT code, but for the crystal, the spin–orbit shifts and the glass's ε∞, which are VASP's.", "check_against_measurements": {"summary": "This method failed its check, against 20 barriers for holes by photoemission on MoS₂ and WS₂ of one or more layers. A change of insulator was 1.31 eV off (root mean square), where 0.5 was allowed and predicting no change gives 1.28. The values were 1.0 eV off, and the worst, one each of TiO₂ and ZnO, 2.5 eV. Three changes of channel on silica were 0.95 eV off, against 0.57. Six conduction edges by internal photoemission were from 0.4 eV too low to 1.4 eV too high. These figures are from before hydrogen was tethered to the anions in the melt. The channel's gap, which the barrier for electrons subtracts, is unchecked, as are the density, the permittivity and the bonds.", "properties": {}}, "caveats": ["The barriers rest on the dipoles of the film's faces, which the potential and the assumed amount of hydrogen set, and the standard errors leave that out. The potential feels no long-range field, and nothing keeps a film unpolarised. So a stack's barriers are for the film's middle, between faces whose own can differ by 2 eV. An insulator that is grown on a sheet may meet it quite differently, and its screening of the sheet's gap isn't included.", "A stack has a gap if r²SCAN gives it over 0.3 eV at its one k-point. The others are averaged in, and the mean is unsound if they are the majority.", "By our own rule, a cell is partly crystallised if its cations' strongest Bragg peak is over half a perfect crystal's. Glassy ones have 0.15 to 0.4 of it, and some lie between.", "The hybrid's gaps of these glasses can miss those of real films by about 2 eV either way. Silica's is 9.9 eV against a measured 8.9 (Afanas'ev and Stesmans, 2000).", "The quick quench leaves defects in some films, such as molecules of water, or silicon with under four anions."], "this_stack": {"electron_barrier_ev": 1.935, "hole_barrier_ev": 2.501, "r2scan_gap_at_one_k_point_ev": 2.106}, "mean_of_all_stacks": {"electron_barrier_ev": 1.04, "hole_barrier_ev": 3.397, "percent_with_a_gap": 100.0}, "partly_crystallised": false, "strongest_bragg_peak_of_the_cations": 0.236, "closest_pair_across_without_hydrogen": {"atoms": "S–O", "angstrom": 2.93}, "hydrogens_on_no_anion": 0, "oxygens_with_two_or_more_hydrogens": 1, "quench_ps": 14.1, "structure_from_learned_potential": {"lattice_angstrom": [[11.0, 0.0, 0.0], [-5.5, 9.526, 0.0], [0.0, 0.0, 27.393]], "sites_fractional": [["Mo", 0.1603, 0.6592, 0.0635], ["S", 0.8294, 0.3281, 0.007], ["S", 0.8282, 0.3287, 0.1205], ["Mo", 0.3281, 0.9938, 0.0626], ["S", 0.9944, 0.6585, 0.0061], ["S", 0.9941, 0.6615, 0.1198], ["Mo", 0.1624, 0.1618, 0.0632], ["S", 0.8275, 0.8276, 0.0054], ["S", 0.8257, 0.8251, 0.1185], ["Mo", 0.3282, 0.4947, 0.0638], ["S", 0.9964, 0.163, 0.0071], ["S", 0.995, 0.1605, 0.1203], ["Mo", 0.4944, 0.8271, 0.0634], ["S", 0.162, 0.4936, 0.0072], ["S", 0.1621, 0.495, 0.1209], ["Mo", 0.4952, 0.329, 0.0634], ["S", 0.1617, 0.995, 0.0058], ["S", 0.1608, 0.9921, 0.1182], ["Mo", 0.6602, 0.6602, 0.0623], ["S", 0.3291, 0.3293, 0.0068], ["S", 0.3282, 0.328, 0.1205], ["Mo", 0.8289, 0.9942, 0.063], ["S", 0.4934, 0.661, 0.0064], ["S", 0.4957, 0.6618, 0.1202], ["Mo", 0.6623, 0.162, 0.0636], ["S", 0.3262, 0.8251, 0.0065], ["S", 0.3273, 0.8278, 0.1198], ["Mo", 0.8279, 0.4944, 0.0633], ["S", 0.4958, 0.1624, 0.0064], ["S", 0.494, 0.1606, 0.1198], ["Mo", 0.9934, 0.8258, 0.0621], ["S", 0.6617, 0.494, 0.0061], ["S", 0.6617, 0.496, 0.1199], ["Mo", 0.9959, 0.3285, 0.0641], ["S", 0.6621, 0.9956, 0.0069], ["S", 0.6624, 0.9949, 0.1198], ["Ge", 0.6978, 0.9108, 0.3754], ["O", 0.2028, 0.3537, 0.7163], ["O", 0.7697, 0.8033, 0.5423], ["Ge", 0.1086, 0.8908, 0.6146], ["O", 0.9782, 0.9458, 0.2017], ["O", 0.9272, 0.7838, 0.6245], ["O", 0.8542, 0.4741, 0.6333], ["O", 0.2859, 0.5693, 0.4729], ["Ge", 0.779, 0.3334, 0.773], ["Ge", 0.9209, 0.6325, 0.4836], ["O", 0.8561, 0.0183, 0.8009], ["Ge", 0.2289, 0.2136, 0.4803], ["O", 0.2952, 0.7445, 0.3992], ["O", 0.4994, 0.9754, 0.9074], ["O", 0.0923, 0.2113, 0.2428], ["Ge", 0.5447, 0.5682, 0.3789], ["O", 0.0864, 0.3017, 0.8082], ["Ge", 0.7098, 0.0171, 0.7751], ["O", 0.4668, 0.5046, 0.5318], ["O", 0.4869, 0.9246, 0.6479], ["O", 0.5714, 0.9479, 0.3987], ["Ge", 0.1112, 0.8331, 0.7225], ["Ge", 0.9713, 0.4996, 0.6804], ["Ge", 0.1874, 0.3915, 0.6553], ["O", 0.8558, 0.3291, 0.5428], ["O", 0.6156, 0.3343, 0.5717], ["O", 0.9139, 0.0888, 0.5453], ["Ge", 0.1946, 0.7153, 0.8019], ["O", 0.0973, 0.9589, 0.2891], ["Ge", 0.2175, 0.3474, 0.3742], ["Ge", 0.885, 0.0024, 0.8626], ["Ge", 0.472, 0.5711, 0.5903], ["Ge", 0.1387, 0.0233, 0.3487], ["O", 0.0497, 0.7046, 0.8329], ["O", 0.7233, 0.9174, 0.8923], ["O", 0.774, 0.6658, 0.8207], ["O", 0.5893, 0.8585, 0.3097], ["O", 0.4512, 0.3875, 0.2407], ["Ge", 0.6003, 0.4941, 0.2746], ["O", 0.8173, 0.0754, 0.348], ["O", 0.0956, 0.6744, 0.4811], ["Ge", 0.4886, 0.1936, 0.5359], ["O", 0.0899, 0.4654, 0.8888], ["O", 0.253, 0.8524, 0.7605], ["O", 0.9757, 0.1603, 0.8952], ["O", 0.2245, 0.2054, 0.3427], ["O", 0.5579, 0.7719, 0.477], ["O", 0.3804, 0.2097, 0.4952], ["O", 0.7531, 0.9381, 0.6295], ["O", 0.1233, 0.5093, 0.6565], ["O", 0.8566, 0.6069, 0.5434], ["O", 0.1807, 0.6921, 0.3109], ["Ge", 0.1136, 0.0663, 0.2398], ["Ge", 0.7604, 0.3263, 0.5956], ["Ge", 0.1055, 0.3181, 0.8715], ["Ge", 0.8858, 0.2271, 0.3853], ["O", 0.627, 0.9764, 0.5476], ["O", 0.7372, 0.1941, 0.6361], ["O", 0.6352, 0.6023, 0.614], ["O", 0.3714, 0.5197, 0.3631], ["O", 0.415, 0.0545, 0.5741], ["O", 0.5626, 0.8687, 0.8002], ["Ge", 0.1759, 0.539, 0.2886], ["O", 0.7967, 0.1948, 0.4431], ["O", 0.6758, 0.7432, 0.3677], ["O", 0.1798, 0.5714, 0.7708], ["O", 0.2837, 0.1144, 0.2169], ["O", 0.5506, 0.5387, 0.4405], ["Ge", 0.262, 0.7141, 0.4619], ["Ge", 0.4227, 0.465, 0.856], ["Ge", 0.4573, 0.5908, 0.4798], ["O", 0.8909, 0.7509, 0.4518], ["O", 0.9774, 0.9507, 0.3773], ["O", 0.3811, 0.8653, 0.4957], ["Ge", 0.7602, 0.9452, 0.5663], ["Ge", 0.6986, 0.4834, 0.8191], ["Ge", 0.5597, 0.9843, 0.2767], ["O", 0.2713, 0.3461, 0.8884], ["O", 0.824, 0.4277, 0.8308], ["O", 0.0199, 0.4642, 0.2537], ["O", 0.1864, 0.2805, 0.5316], ["O", 0.3373, 0.5959, 0.2576], ["O", 0.4112, 0.9654, 0.3076], ["Ge", 0.7938, 0.6908, 0.582], ["O", 0.0538, 0.2865, 0.4066], ["O", 0.2208, 0.9378, 0.3751], ["Zr", 0.5919, 0.9619, 0.4711], ["O", 0.5236, 0.8689, 0.225], ["O", 0.9794, 0.9125, 0.864], ["O", 0.5986, 0.1733, 0.4913], ["O", 0.9006, 0.3681, 0.727], ["O", 0.4282, 0.7004, 0.5833], ["O", 0.007, 0.6527, 0.7114], ["O", 0.6961, 0.1615, 0.7944], ["Ge", 0.2856, 0.8364, 0.3489], ["O", 0.1375, 0.3872, 0.3209], ["O", 0.172, 0.9488, 0.6749], ["O", 0.8221, 0.4646, 0.4566], ["O", 0.0901, 0.0392, 0.4719], ["O", 0.2988, 0.7347, 0.8562], ["O", 0.7283, 0.0239, 0.7139], ["Zr", 0.3932, 0.8641, 0.5817], ["Ge", 0.6651, 0.0191, 0.6553], ["O", 0.1375, 0.0391, 0.582], ["O", 0.7396, 0.4663, 0.2612], ["Zr", 0.5306, 0.8154, 0.868], ["O", 0.662, 0.3987, 0.7611], ["O", 0.1884, 0.7984, 0.5947], ["Ge", 0.5126, 0.7265, 0.2602], ["O", 0.5487, 0.4126, 0.8564], ["O", 0.2901, 0.3269, 0.4315], ["Ge", 0.7787, 0.3069, 0.4849], ["O", 0.3815, 0.4875, 0.7961], ["O", 0.0072, 0.8707, 0.7616], ["O", 0.0648, 0.2343, 0.6285], ["O", 0.8523, 0.3407, 0.35], ["O", 0.3506, 0.4446, 0.6304], ["O", 0.6276, 0.6618, 0.2546], ["O", 0.6812, 0.1548, 0.2631], ["O", 0.5918, 0.475, 0.3384], ["Zr", 0.827, 0.3553, 0.2803], ["Ge", 0.9547, 0.7902, 0.8182], ["Ge", 0.076, 0.1575, 0.574], ["O", 0.7949, 0.9536, 0.437], ["Ge", 0.2146, 0.432, 0.7711], ["O", 0.4865, 0.6264, 0.8844], ["Ge", 0.9389, 0.9248, 0.4396], ["H", 0.4142, 0.2866, 0.2398], ["H", 0.3033, 0.0418, 0.2269], ["H", 0.1265, 0.2672, 0.2727], ["H", 0.9131, 0.8657, 0.2208], ["H", 0.5658, 0.0292, 0.9332], ["H", 0.4101, 0.9661, 0.9164], ["H", 0.0028, 0.4559, 0.8759], ["H", 0.2337, 0.6527, 0.876]]}, "structure_after_r2scan": {"lattice_angstrom": [[11.0, 0.0, 0.0], [-5.5, 9.526, 0.0], [0.0, 0.0, 27.393]], "sites_fractional": [["Mo", 0.0786, 0.5634, 0.0595], ["S", 0.7455, 0.2302, 0.0023], ["S", 0.7452, 0.2301, 0.1166], ["Mo", 0.2447, 0.8962, 0.0598], ["S", 0.9118, 0.5631, 0.0023], ["S", 0.9121, 0.5635, 0.1165], ["Mo", 0.0793, 0.0642, 0.0599], ["S", 0.7451, 0.7302, 0.0025], ["S", 0.747, 0.7314, 0.1171], ["Mo", 0.2456, 0.3975, 0.0601], ["S", 0.9124, 0.0629, 0.0029], ["S", 0.9122, 0.0642, 0.1167], ["Mo", 0.412, 0.7302, 0.0601], ["S", 0.0792, 0.3963, 0.003], ["S", 0.0781, 0.3971, 0.1169], ["Mo", 0.412, 0.2319, 0.0603], ["S", 0.079, 0.8975, 0.0026], ["S", 0.0776, 0.8952, 0.1161], ["Mo", 0.5795, 0.5645, 0.0602], ["S", 0.2457, 0.2314, 0.003], ["S", 0.2454, 0.2321, 0.117], ["Mo", 0.7461, 0.8969, 0.0597], ["S", 0.4123, 0.5637, 0.0034], ["S", 0.4128, 0.5643, 0.1175], ["Mo", 0.5789, 0.0634, 0.0594], ["S", 0.2461, 0.7303, 0.0025], ["S", 0.2445, 0.7296, 0.117], ["Mo", 0.7452, 0.397, 0.0596], ["S", 0.4105, 0.0649, 0.0036], ["S", 0.4128, 0.0636, 0.1166], ["Mo", 0.9117, 0.7298, 0.0593], ["S", 0.5782, 0.3978, 0.003], ["S", 0.5796, 0.3978, 0.1173], ["Mo", 0.9122, 0.23, 0.0596], ["S", 0.5784, 0.8953, 0.0027], ["S", 0.5796, 0.8977, 0.1164], ["Ge", 0.7172, 0.9269, 0.377], ["O", 0.232, 0.3926, 0.7186], ["O", 0.799, 0.8342, 0.5423], ["Ge", 0.1354, 0.9218, 0.6148], ["O", 0.9266, 0.9185, 0.2092], ["O", 0.9538, 0.8147, 0.6244], ["O", 0.8806, 0.5026, 0.6331], ["O", 0.3082, 0.5885, 0.4733], ["Ge", 0.8074, 0.3734, 0.772], ["Ge", 0.9434, 0.6541, 0.4846], ["O", 0.8901, 0.0709, 0.8021], ["Ge", 0.2488, 0.2373, 0.4809], ["O", 0.3052, 0.76, 0.4004], ["O", 0.5341, 0.0346, 0.9048], ["O", 0.0758, 0.195, 0.2434], ["Ge", 0.5653, 0.5863, 0.3802], ["O", 0.1248, 0.3406, 0.8113], ["Ge", 0.7385, 0.0569, 0.7757], ["O", 0.4916, 0.5287, 0.5334], ["O", 0.5116, 0.9517, 0.648], ["O", 0.587, 0.959, 0.4002], ["Ge", 0.1394, 0.8659, 0.7227], ["Ge", 0.9996, 0.5333, 0.68], ["Ge", 0.2154, 0.4241, 0.6569], ["O", 0.8769, 0.3536, 0.5428], ["O", 0.6376, 0.3593, 0.5733], ["O", 0.9388, 0.1211, 0.5473], ["Ge", 0.2229, 0.7533, 0.8043], ["O", 0.1064, 0.9643, 0.2903], ["Ge", 0.2364, 0.3652, 0.3737], ["Ge", 0.9194, 0.0515, 0.8636], ["Ge", 0.4973, 0.5979, 0.5913], ["Ge", 0.1577, 0.0435, 0.3477], ["O", 0.0801, 0.7478, 0.8353], ["O", 0.7579, 0.9714, 0.8932], ["O", 0.8053, 0.7088, 0.8205], ["O", 0.6083, 0.8723, 0.3111], ["O", 0.4576, 0.3863, 0.2478], ["Ge", 0.6138, 0.5044, 0.277], ["O", 0.8317, 0.0916, 0.3491], ["O", 0.1133, 0.6804, 0.4855], ["Ge", 0.511, 0.2198, 0.5369], ["O", 0.1301, 0.512, 0.8901], ["O", 0.2809, 0.8859, 0.7609], ["O", 0.0157, 0.2054, 0.8981], ["O", 0.2447, 0.2253, 0.3407], ["O", 0.5784, 0.7941, 0.4799], ["O", 0.3993, 0.232, 0.4969], ["O", 0.7773, 0.9657, 0.6297], ["O", 0.1526, 0.5432, 0.657], ["O", 0.8778, 0.6319, 0.5441], ["O", 0.207, 0.7169, 0.3095], ["Ge", 0.0832, 0.0413, 0.238], ["Ge", 0.7848, 0.3531, 0.5959], ["Ge", 0.1451, 0.3632, 0.8743], ["Ge", 0.9057, 0.2447, 0.3857], ["O", 0.6505, 0.0023, 0.548], ["O", 0.7621, 0.2222, 0.6371], ["O", 0.6622, 0.6341, 0.6148], ["O", 0.393, 0.5387, 0.3635], ["O", 0.438, 0.0786, 0.5742], ["O", 0.5957, 0.9104, 0.8032], ["Ge", 0.1946, 0.5582, 0.2896], ["O", 0.8153, 0.2149, 0.4435], ["O", 0.6988, 0.7608, 0.3691], ["O", 0.1997, 0.6048, 0.7739], ["O", 0.2354, 0.0744, 0.2044], ["O", 0.5729, 0.5603, 0.4422], ["Ge", 0.2803, 0.731, 0.4632], ["Ge", 0.4604, 0.516, 0.8579], ["Ge", 0.4798, 0.6129, 0.481], ["O", 0.9268, 0.7773, 0.4508], ["O", 0.0003, 0.9789, 0.3785], ["O", 0.3987, 0.8847, 0.4965], ["Ge", 0.7857, 0.974, 0.5665], ["Ge", 0.7308, 0.527, 0.8179], ["Ge", 0.5802, 0.9997, 0.2784], ["O", 0.3123, 0.396, 0.8913], ["O", 0.8535, 0.4678, 0.8298], ["O", 0.0391, 0.4851, 0.2544], ["O", 0.2095, 0.3097, 0.5316], ["O", 0.3545, 0.6067, 0.2586], ["O", 0.4373, 0.9881, 0.3107], ["Ge", 0.8199, 0.7203, 0.5823], ["O", 0.0718, 0.2964, 0.4072], ["O", 0.243, 0.9618, 0.375], ["Zr", 0.6089, 0.9829, 0.4718], ["O", 0.5377, 0.8819, 0.2272], ["O", 0.0089, 0.9566, 0.8637], ["O", 0.6187, 0.197, 0.4921], ["O", 0.9295, 0.4026, 0.7268], ["O", 0.4498, 0.7242, 0.5842], ["O", 0.0331, 0.6857, 0.7112], ["O", 0.719, 0.2001, 0.7919], ["Ge", 0.3058, 0.8575, 0.3497], ["O", 0.1528, 0.4091, 0.3236], ["O", 0.2008, 0.9805, 0.6748], ["O", 0.8389, 0.4868, 0.4575], ["O", 0.1093, 0.0624, 0.475], ["O", 0.3314, 0.7787, 0.8578], ["O", 0.7513, 0.0477, 0.7146], ["Zr", 0.4155, 0.8887, 0.5823], ["Ge", 0.6898, 0.0466, 0.6558], ["O", 0.1651, 0.0718, 0.5831], ["O", 0.7523, 0.4771, 0.2618], ["Zr", 0.5639, 0.8646, 0.8714], ["O", 0.6942, 0.4432, 0.7599], ["O", 0.2111, 0.825, 0.5955], ["Ge", 0.5285, 0.7398, 0.2621], ["O", 0.582, 0.4581, 0.8557], ["O", 0.3114, 0.3455, 0.4309], ["Ge", 0.7991, 0.3288, 0.4848], ["O", 0.4145, 0.54, 0.7986], ["O", 0.038, 0.9081, 0.7614], ["O", 0.0933, 0.2664, 0.6301], ["O", 0.8717, 0.3583, 0.3506], ["O", 0.3791, 0.4744, 0.6329], ["O", 0.6402, 0.6705, 0.2558], ["O", 0.7028, 0.1697, 0.2641], ["O", 0.6142, 0.4923, 0.3409], ["Zr", 0.8461, 0.3711, 0.2807], ["Ge", 0.9858, 0.8331, 0.8189], ["Ge", 0.1017, 0.1888, 0.5752], ["O", 0.8145, 0.9718, 0.4386], ["Ge", 0.2459, 0.4733, 0.7732], ["O", 0.5265, 0.677, 0.8868], ["Ge", 0.9618, 0.949, 0.4406], ["H", 0.4316, 0.2893, 0.2531], ["H", 0.2631, 0.0096, 0.2172], ["H", 0.1458, 0.2616, 0.266], ["H", 0.8694, 0.841, 0.2309], ["H", 0.6131, 0.1084, 0.9226], ["H", 0.4501, 0.0205, 0.9216], ["H", 0.0387, 0.4983, 0.8805], ["H", 0.2681, 0.6978, 0.8785]]}, "definitions": "The barrier for holes is the channel's valence edge less the insulator's, and that for electrons is the insulator's conduction edge less the channel's. By our own rule, the glass's valence edge passes over one filled level for every 20 anions, which in oxides usually puts it 0.2 to 0.7 eV under the highest, and with nitrogen can put it further. Its conduction edge passes over up to as many empty levels that are spread over fewer than ten atoms.", "run_times": ["r²SCAN and HSE06 on the channel in our DFT code, 2 runs (3 to 12 atoms): 8 to 30 s each on 16 vCPUs (AMD EPYC, Intel Xeon).", "melt, quench and vibrations of the glass with PET-MAD, 6 runs (114 atoms): 2,086 to 2,244 s each on 4 vCPUs (AMD EPYC).", "r²SCAN relaxation of the glass in our DFT code, 6 runs (114 atoms): 181 to 609 s each on 16 vCPUs (AMD EPYC, Intel Xeon).", "levels of the glass in our DFT code, once with HSE06 and twice with dielectric-dependent PBE0, 6 runs (114 atoms): 412 to 1,887 s each on 16 vCPUs (AMD EPYC, Intel Xeon).", "melt and quench of the film with PET-MAD, 16 runs (135 atoms): 2,010 to 2,545 s each on 4 vCPUs (AMD EPYC).", "relaxation of the sheet on the film with PET-MAD and D3, 16 runs (171 atoms): 427 to 682 s each on 4 vCPUs (AMD EPYC).", "r²SCAN+rVV10 relaxation of the stack in our DFT code, 16 runs (171 atoms): 68 to 166 s each on 16 vCPUs (AMD EPYC, Intel Xeon)."]}